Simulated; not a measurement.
{"formula": "C15H18N4O2", "space_group": "P-1", "property": "effective masses", "method": {"name": "r²SCAN+rVV10 without spin–orbit coupling or phonons, as the bare bands' conductivity masses, averaged over each edge's carriers at 300 K", "program": "The DFT code and BoltzTraP2 26.3.1"}, "notes": ["A carrier's mass is the harmonic mean over directions.", "The distance to the next band is the least at one k-point, among the states within 0.1 eV of the edge.", "A density-of-states mass gives the effective density of states at 300 K, and can lie under the conductivity mass where a band isn't parabolic.", "Values are capped at 50 mₑ. A heavier mass is only rough, and the interpolation's noise can make it far too light.", "Coordinates of k are in the reciprocal axes of the conventional cell.", "The remaining notes are on the crystal's structure and ground state.", "In a crystal of molecules, the gap in r²SCAN+rVV10 was typically 35 to 45% narrower than by G₀W₀ in our tests."], "values": {"electron_mass_mₑ": 8.6, "electron_masses_by_direction_mₑ": {"at 11° from [10−1]": 5.8, "at 14° from [101]": 7.0, "at 12° from the normal to the ac plane": 29}, "electron_density_of_states_mass_mₑ": 7.3, "effective_density_of_conduction_states_at_300_K_per_cm3": 4.9e+20, "conduction_bottom_at": "zone-boundary point k = (0, 0.5, 0)", "distance_to_the_next_conduction_band_eV": 0.04, "hole_mass_mₑ": "over 50", "hole_masses_by_direction_mₑ": {"at 8° from [011]": 31, "at 15° from the normal to the bc plane": "over 50", "at 19° from [01−1]": "over 50"}, "hole_density_of_states_mass_mₑ": 12, "effective_density_of_valence_states_at_300_K_per_cm3": 1.1e+21, "valence_top_at": "zone-boundary point k = (0.5, 0, −0.5)", "distance_to_the_next_valence_band_eV": 0.1}, "structure": {"cell": {"a": 8.602, "b": 9.515, "c": 10.231, "alpha": 105.4, "beta": 104.39, "gamma": 113.3}, "sites": [["C", "2i", 0.0067, 0.2563, 0.3647], ["C", "2i", 0.0015, 0.89, 0.6015], ["C", "2i", 0.006, 0.0511, 0.8442], ["C", "2i", 0.0517, 0.5277, 0.2935], ["C", "2i", 0.1012, 0.8838, 0.1194], ["C", "2i", 0.1099, 0.6259, 0.791], ["C", "2i", 0.1356, 0.7631, 0.7544], ["C", "2i", 0.164, 0.4125, 0.4487], ["C", "2i", 0.1898, 0.5509, 0.4158], ["C", "2i", 0.2085, 0.9941, 0.3569], ["C", "2i", 0.2575, 0.6434, 0.92], ["C", "2i", 0.3642, 0.7151, 0.5062], ["C", "2i", 0.3552, 0.4318, 0.836], ["C", "2i", 0.4033, 0.4225, 0.195], ["C", "2i", 0.4677, 0.3168, 0.1457], ["H", "2i", 0.0705, 0.6322, 0.2625], ["H", "2i", 0.0893, 0.1551, 0.5136], ["H", "2i", 0.0888, 0.8181, 0.0104], ["H", "2i", 0.1226, 0.0477, 0.9097], ["H", "2i", 0.1411, 0.9774, 0.6193], ["H", "2i", 0.1961, 0.5665, 0.9751], ["H", "2i", 0.2722, 0.4254, 0.5411], ["H", "2i", 0.2462, 0.3331, 0.8457], ["H", "2i", 0.2898, 0.0376, 0.4732], ["H", "2i", 0.2847, 0.3953, 0.2229], ["H", "2i", 0.3766, 0.7693, 0.6192], ["H", "2i", 0.3439, 0.7729, 1.0009], ["H", "2i", 0.3374, 0.9843, 0.7893], ["H", "2i", 0.3717, 0.8055, 0.4579], ["H", "2i", 0.4214, 0.1865, 0.1236], ["H", "2i", 0.4843, 0.6984, 0.5142], ["H", "2i", 0.5261, 0.7758, 0.2513], ["H", "2i", 0.5635, 0.1051, 0.7322], ["O", "2i", 0.2941, 0.9104, 0.8413], ["O", "2i", 0.4451, 0.1053, 0.7188], ["N", "2i", 0.0639, 0.0184, 0.3077], ["N", "2i", 0.2351, 0.9129, 0.2456], ["N", "2i", 0.3791, 0.5883, 0.8739], ["N", "2i", 0.4848, 0.4204, 0.7939]], "relaxed_in": "r²SCAN+rVV10", "starting_structure": "a measured one from the Crystallography Open Database"}, "ground_state": {"method": "r²SCAN+rVV10", "program": "dft", "energy_above_hull_meV_per_atom": 174, "magnetic_order": "none"}, "notes_on_the_results": {"notes": ["Holes, whose edge lies at the zone-boundary point k = (0.5, 0, −0.5): 30.7 mₑ at 8° from [011], 100 at 15° from the normal to the bc plane and 200 at 19° from [01−1], with a harmonic mean of 63. Their density-of-states mass, with all bands and valleys, is 12.5 mₑ. At the edge's own wavevector, the next band lies 0.16 eV lower. Among the states within 0.1 eV of the edge, that vertical distance falls to about 0.10 eV.", "The remaining notes are on the crystal's structure and ground state.", "Its volume ends 7% smaller than in the measured structure from which it began. The calculation leaves out thermal and zero-point expansion."], "on_the_method": {"known_error": "We have no test on crystals of molecules or on bands as narrow as its electrons' and holes', whose masses depend strongly on the functional, and whose real carriers often hop as small polarons."}}, "run_times": {"this_property": ["r²SCAN+rVV10 single point with band energies, 4 runs (78 atoms, 18 k-points): from 28 s (bands at 300 k-points) to 2.6 min (bands at 320 k-points) on 16 vCPUs, summing to 5.9 min.", "BoltzTraP2, band interpolation and Boltzmann transport (78 atoms, 5 bands, 311 irreducible k-points): 3 s on 4 vCPUs (AMD EPYC).", "Together these used 95 vCPU-minutes."]}}